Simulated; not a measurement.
{"formula": "KAgFeCl5", "space_group": "C2/c", "property": "magnetic ground state among collinear orders", "method": {"name": "r²SCAN+U+rVV10 (U = 2.5 eV on Fe)", "program": "dft", "known_error": "On oxides and halides with a U in our tests, it told rightly whether a magnet has a net moment or is an antiferromagnet in 158 of 184, missed measured ordered moments by 0.3 μB on average, and gave an order to 10 of 11 that really have none. Its competing phases and elements may have used any of our builds. Put on one zero, their energies agreed within 0.13 meV per atom in nine of ten, but about one magnetic run in fifty ended in another state."}, "notes": ["The moments are spins alone, and a site's is that within a sphere whose radius is about 0.4 of its atom's shortest bond.", "A label such as Cl2 counts that element's sites, in the structure's order.", "In our tests on five chlorides and bromides, the gap in r²SCAN with a U was up to 1.5 eV too narrow."], "caution": "Some of these results are doubtful; see the notes after them.", "values": {"magnetic_order": "antiferromagnetic", "kind_of_order_is_decided_in_this_method": true, "net_moment_μB_per_formula_unit": 0.0, "site_moments_μB": {"Ag": [0.05, -0.05, 0.0], "Fe": [3.87, -3.87], "Cl2": [0.14, -0.14], "Cl3": [0.14, -0.14]}, "list_of_orders": [{"order": "the ground state's order (spins opposed in none of the Fe–Fe pairs at 5.31 Å and half at 6.00 Å)", "energy_meV_per_magnetic_atom": -2.7}, {"order": "spins opposed in half of the Fe–Fe pairs at 5.31 Å and none at 6.00 Å", "energy_meV_per_magnetic_atom": -1.5}, {"order": "spins opposed in all of the Fe–Fe pairs at 5.31 Å and all at 6.00 Å", "energy_meV_per_magnetic_atom": -1.5}, {"order": "spins opposed in all of the Fe–Fe pairs at 5.31 Å and none at 6.00 Å", "energy_meV_per_magnetic_atom": -1.3}, {"order": "parallel spins", "energy_meV_per_magnetic_atom": 0}]}, "structure": {"cell": {"a": 8.962, "b": 12.059, "c": 8.653, "beta": 111.29}, "sites": [["K", "4e", 0, 0.3421, 0.25], ["Ag", "4a", 0, 0, 0], ["Fe", "4e", 0, 0.6726, 0.25], ["Cl", "4e", 0, 0.0896, 0.25], ["Cl", "8f", 0.1309, 0.2222, 0.6329], ["Cl", "8f", 0.1639, 0.4338, 0.9489]], "relaxed_in": "r²SCAN+U+rVV10 (U = 2.5 eV on Fe)", "starting_structure": "a calculated one from the Alexandria database"}, "ground_state": {"method": "r²SCAN+U+rVV10", "program": "dft", "energy_above_hull_meV_per_atom": 35}, "notes_on_the_results": {"notes": ["By their coarse meshes of k-points, the list's energies can be several meV off.", "Spins are parallel out to 5.31 Å, and opposed in half of the Fe–Fe pairs at 6.00 Å and in 2/3 at 7.51 Å. The spins form (1 1 −1) layers 1.0 to 5.3 Å apart, two up and two down.", "This is the lowest state found from ten collinear starts. The list's distances and energies, per Fe, are from rougher runs with fewer k-points, on the structure relaxed from parallel spins. With the full k-points, and relaxed only where that promised a gain, this state lies 2.7 meV per Fe below parallel spins. Relaxing this order promised next to no gain, so its structure is the one to which the parallel start relaxed. The list leaves out further states, from −0.8 up."]}}